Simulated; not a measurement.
{"formula": "Ba2Ag5Ga4", "space_group": "C2/m", "property": "relaxed structure and formation energy", "method": {"name": "r²SCAN", "program": "dft", "known_error": "On alloys and other crystals with few anions or none in our tests, it missed measured formation enthalpies by 0.05 eV per atom and volumes by 1.5% on average. Its competing phases and elements may have used any of our builds. Put on one zero, their energies agreed within 0.13 meV per atom in nine of ten, but about one magnetic run in fifty ended in another state."}, "notes": ["A learned potential took the relaxation's first steps, and DFT finished it. No distortion of lower symmetry was looked for, except any that an order of spins or orbitals brings, so the crystal may be unstable against one.", "The hull is built from a list of measured and predicted phases of these elements, in the same method. Most of those were relaxed by a learned potential and then loosely by DFT, which in a few left the potential's cell as it was.", "In our tests the cohesive energies of 22 transition metals missed by 0.4 eV per atom on average, and a compound carries its elements' errors in proportion.", "The states at the Fermi level are averaged over about 0.1 eV.", "A label such as Ag1 counts that element's sites, in the structure's order.", "The formation energy is relative to bcc Ba, fcc Ag and α-Ga.", "Our list of phases has no other structure of this formula, so none was compared."], "values": {"formation_energy_eV_per_atom": -0.212, "energy_above_hull_meV_per_atom": 111, "cohesive_energy_eV_per_atom": 2.92, "band_gap_eV": 0.0, "states_at_fermi_level_per_eV_per_atom": 0.46, "unenhanced_sommerfeld_coefficient_mJ_per_K2_per_mol_of_atoms": 1.08, "density_g_per_cm3": 6.86, "volume_Å3_per_atom": 24.06, "magnetic_order": "none", "dimensions_of_bonding": 3, "is_polar": false, "nearest_neighbours_Å": {"Ga–Ga": 2.46, "Ag–Ga": 2.58, "Ba–Ga": 3.41}, "neighbours": {"Ba": "6 Ga at 3.41 to 3.52 Å and 10 Ag at 3.73 to 3.86 Å", "Ag1": "2 Ga at 2.77 Å, 4 Ag at 2.88 Å and 4 Ba at 3.82 Å", "Ag2": "4 Ga at 2.58 to 2.89 Å, 3 Ag (1 at 2.88, 1 at 2.92 and 1 at 3.03 Å) and 4 Ba at 3.73 to 3.86 Å [1 more Ag at 3.73 Å]", "Ga1": "1 Ga at 2.46 Å, 5 Ag (2 at 2.61, 1 at 2.77 and 2 at 2.88 Å) and 3 Ba (1 at 3.50 and 2 at 3.52 Å) [2 more Ga at 3.40 Å]", "Ga2": "2 Ga at 2.46 and 2.62 Å, 4 Ag (2 at 2.58 and 2 at 2.89 Å) and 3 Ba (1 at 3.41 and 2 at 3.43 Å)"}, "lowest_mixture_of_other_formulas": [{"formula": "BaAgGa3", "space_group": "Cmcm", "share_of_atoms": 0.606, "formation_energy_eV_per_atom": -0.433, "structure_is_by_analogy": true}, {"formula": "BaAg5", "space_group": "P6/mmm", "share_of_atoms": 0.341, "formation_energy_eV_per_atom": -0.164, "structure_is_from": "the Materials Project"}, {"formula": "BaAg13", "space_group": "Fm-3c", "share_of_atoms": 0.053, "formation_energy_eV_per_atom": -0.075, "structure_is_by_analogy": true}], "energy_above_that_mixture_meV_per_atom": 111}, "structure": {"cell": {"a": 13.287, "b": 5.955, "c": 8.472, "beta": 127.86}, "sites": [["Ba", "4i", 0.276, 0, 0.8403], ["Ag", "2a", 0, 0, 0], ["Ag", "8j", 0.0459, 0.2455, 0.3313], ["Ga", "4i", 0.2268, 0, 0.3846], ["Ga", "4i", 0.3866, 0, 0.3255]], "relaxed_in": "r²SCAN", "before_relaxation": {"source": "a calculated one from the Alexandria database", "space_group": "C2/m", "cell": {"a": 13.472, "b": 6.005, "c": 8.622, "beta": 128.74}, "sites": [["Ba", "4i", 0.2794, 0, 0.842], ["Ag", "2a", 0, 0, 0], ["Ag", "8j", 0.0426, 0.2441, 0.3317], ["Ga", "4i", 0.2281, 0, 0.3934], ["Ga", "4i", 0.3814, 0, 0.3206]]}}, "notes_on_the_results": {"notes": ["No lower state came from starting with parallel spins."]}, "run_times": {"relaxation_and_ground_state": ["The learned potential PET-MAD, first guess at the structure, which DFT may not use (11 atoms): 9 s on 4 vCPUs (AMD EPYC).", "r²SCAN single point, 2 runs (11 atoms): 23 s (36 k-points, spin-polarised) and 23 s (144 k-points, light settings) on 4 vCPUs (Intel Xeon).", "r²SCAN single point, 3 runs (11 atoms): from 13 s (144 k-points, spin-polarised, light settings) to 20 s (360 k-points) on 16 vCPUs (Intel Xeon), summing to 51 s.", "r²SCAN relaxation (11 atoms, 160 k-points, 5 steps): 17 s on 16 vCPUs (Intel Xeon).", "r²SCAN single point with band energies (11 atoms, 180 k-points, bands at 216 k-points): 27 s on 16 vCPUs (Intel Xeon).", "Together these used 29 vCPU-minutes."]}}